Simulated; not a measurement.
{"material": "amorphous Hf₀.₈Er₀.₂O₁.₉ on GaN", "family": "amorphous insulators on GaN and silicon carbide", "design": {"channel": "GaN", "host": "Hf", "guest": "Er", "share": 0.2, "nitrogen": 0}, "what": "one cell of amorphous Hf₀.₈Er₀.₂O₁.₉", "formula": "Er6Hf24O57", "method": "Quenched from the melt with the learned potential PET-MAD, which also gave the vibrations, and relaxed with its cell in r²SCAN (our DFT code). The gap with vibrations is from one snapshot, so its difference from the gap at rest is noisy. A gap is at Γ. It passes over one filled level for every 20 anions, and up to as many empty ones that are spread over fewer than ten atoms. The optical permittivity is from r²SCAN in VASP.", "check_against_measurements": {"summary": "Barriers for holes were compared with 18 photoemission values from three groups, mostly of simple oxides on GaN. A change of insulator within one group's values was 0.63 eV off, against 1.03 eV for predicting no change, but among the metal oxides alone it was hardly better than predicting no change. Barriers for electrons failed the same check (1.6 eV off, no better than no change), and oxynitrides, the interface's own dipole and the other properties are unchecked.", "properties": {"barrier for holes": {"bar": "missed, with an error in a change of 0.63 eV, where 0.5 was allowed and predicting no change gives 1.03", "least_change_taken_as_resolved": "0.65 eV"}}, "failed": {"barrier for electrons": "an error in a change of 1.63 eV, against a bar of 0.50 and 1.60 for predicting no change"}}, "known_limit": "Against 12 measured cases on GaN and SiC, ten of this method's conduction edges were within about 0.8 eV, as often high as low. MgO's was about 3 eV too low, and that of an oxide of Al and Ti 1.5 eV too high. So a change in the barrier for electrons between insulators was no better than predicting none. Where our DFT code holds a lanthanide's 4f shell in the core, it uses pslibrary's PAW files with an added f projector. That projector was set by agreement with VASP, so a repeat in VASP isn't wholly independent.", "caveats": ["The learned potential treated Er as Y. DFT has Er with its 4f shell in the core, so the edges leave out any 4f levels.", "By our own rule, a cell is partly crystallised if its cations' strongest Bragg peak is over half a perfect crystal's. Glassy ones have 0.15 to 0.4 of it, and some lie between.", "The hybrid's gaps of these glasses can miss those of real films by about 2 eV either way. Silica's is 9.9 eV against a measured 8.9 (Afanas'ev and Stesmans, 2000), and MgO's barriers on GaN are 2.3 eV for holes and 0.1 for electrons, against a measured 1.2 and 2.8 (Supardan and colleagues, 2019)."], "quench_ps": 13.8, "partly_crystallised": true, "density_g_cm3": 9.185, "optical_permittivity_zz": 4.148, "gap_ev": {"r2scan": 4.685, "hse06": 5.766, "dielectric_dependent_pbe0": 6.435, "dielectric_dependent_pbe0_with_vibrations": 6.215}, "cations": {"Er": {"anions_around": 7.0, "median_bond_angstrom": 2.287}, "Hf": {"anions_around": 6.25, "median_bond_angstrom": 2.105}}, "largest_force_left_ev_angstrom": 0.024, "structure_from_learned_potential": {"lattice_angstrom": [[10.446, 0.0, 0.0], [0.0, 10.446, 0.0], [0.0, 0.0, 10.446]], "sites_fractional": [["Er", 0.508, 0.6227, 0.372], ["O", 0.7936, 0.9911, 0.5502], ["O", 0.4147, 0.4307, 0.4248], ["Hf", 0.4884, 0.9877, 0.1399], ["O", 0.4376, 0.1824, 0.1277], ["O", 0.7808, 0.2981, 0.0901], ["O", 0.2819, 0.9305, 0.754], ["O", 0.8511, 0.2224, 0.8607], ["Hf", 0.9422, 0.6496, 0.1062], ["O", 0.9535, 0.613, 0.9133], ["O", 0.2871, 0.3916, 0.1672], ["Hf", 0.4967, 0.5635, 0.7503], ["Hf", 0.1247, 0.9905, 0.0815], ["O", 0.4396, 0.3816, 0.956], ["Hf", 0.4708, 0.3076, 0.283], ["O", 0.0073, 0.971, 0.735], ["O", 0.3121, 0.952, 0.0545], ["Hf", 0.2285, 0.787, 0.6008], ["Hf", 0.6712, 0.861, 0.6222], ["O", 0.0788, 0.7529, 0.4642], ["Hf", 0.127, 0.333, 0.269], ["Er", 0.6521, 0.311, 0.9187], ["O", 0.8859, 0.9884, 0.3335], ["O", 0.0952, 0.8405, 0.9634], ["O", 0.1557, 0.4107, 0.673], ["Hf", 0.3654, 0.0553, 0.4514], ["O", 0.525, 0.1758, 0.4416], ["O", 0.3374, 0.1618, 0.8512], ["O", 0.7976, 0.249, 0.5814], ["Er", 0.3001, 0.7875, 0.9067], ["O", 0.098, 0.6204, 0.2118], ["O", 0.0272, 0.1887, 0.6364], ["Er", 0.5979, 0.329, 0.5809], ["O", 0.1168, 0.3582, 0.9367], ["O", 0.9395, 0.2759, 0.3552], ["Hf", 0.4634, 0.0512, 0.7668], ["O", 0.6075, 0.1762, 0.7559], ["Hf", 0.0994, 0.5182, 0.8239], ["O", 0.2158, 0.9626, 0.5248], ["O", 0.3306, 0.7086, 0.4535], ["O", 0.646, 0.7037, 0.7358], ["Hf", 0.9556, 0.8075, 0.8256], ["Hf", 0.8039, 0.9336, 0.1656], ["O", 0.6636, 0.3306, 0.3415], ["O", 0.3689, 0.6966, 0.7097], ["Hf", 0.9633, 0.2424, 0.0162], ["O", 0.8506, 0.8085, 0.0061], ["O", 0.4168, 0.9452, 0.3069], ["Hf", 0.2061, 0.7432, 0.3006], ["O", 0.1132, 0.1208, 0.9162], ["O", 0.1297, 0.9031, 0.2452], ["O", 0.845, 0.4949, 0.4586], ["O", 0.765, 0.9283, 0.791], ["O", 0.1317, 0.4155, 0.4403], ["O", 0.5112, 0.9379, 0.9105], ["O", 0.2856, 0.2205, 0.3702], ["O", 0.493, 0.6438, 0.9387], ["Hf", 0.7783, 0.5804, 0.6224], ["Er", 0.7562, 0.1385, 0.3919], ["O", 0.9265, 0.481, 0.6975], ["O", 0.4198, 0.4033, 0.68], ["Hf", 0.974, 0.3628, 0.5515], ["Hf", 0.3905, 0.5376, 0.0726], ["O", 0.3205, 0.1679, 0.6186], ["O", 0.6238, 0.8449, 0.1308], ["Hf", 0.9013, 0.826, 0.4363], ["Hf", 0.1686, 0.0896, 0.7339], ["O", 0.8794, 0.7693, 0.2544], ["O", 0.1417, 0.1861, 0.1402], ["Hf", 0.2879, 0.3491, 0.5493], ["O", 0.7065, 0.7556, 0.4637], ["O", 0.9922, 0.4024, 0.1479], ["O", 0.5254, 0.4813, 0.2037], ["O", 0.6704, 0.4531, 0.7687], ["O", 0.5036, 0.956, 0.5972], ["Hf", 0.8151, 0.4073, 0.2516], ["O", 0.2422, 0.5842, 0.9431], ["O", 0.7849, 0.5633, 0.1535], ["O", 0.3641, 0.6851, 0.1968], ["Hf", 0.2818, 0.2595, 0.002], ["Hf", 0.8552, 0.1034, 0.7091], ["Er", 0.6515, 0.7854, 0.9357], ["O", 0.5926, 0.5446, 0.5572], ["O", 0.6663, 0.0663, 0.2106], ["O", 0.8737, 0.7511, 0.6399], ["O", 0.1141, 0.7106, 0.7428], ["O", 0.9278, 0.0558, 0.0776]]}, "structure_after_r2scan": {"lattice_angstrom": [[10.165, 0.184, -0.279], [0.184, 10.369, 0.311], [-0.279, 0.311, 10.654]], "sites_fractional": [["Er", 0.5163, 0.6372, 0.3994], ["O", 0.7601, 0.0253, 0.5611], ["O", 0.4259, 0.4337, 0.4198], ["Hf", 0.5, 0.9901, 0.1596], ["O", 0.4504, 0.1858, 0.1234], ["O", 0.7603, 0.2767, 0.0745], ["O", 0.2769, 0.9406, 0.7427], ["O", 0.8436, 0.2171, 0.8617], ["Hf", 0.943, 0.6287, 0.0948], ["O", 0.9492, 0.6248, 0.8994], ["O", 0.2964, 0.3893, 0.159], ["Hf", 0.4892, 0.5483, 0.7799], ["Hf", 0.136, 0.9868, 0.0852], ["O", 0.4304, 0.4045, 0.9332], ["Hf", 0.4675, 0.3038, 0.2834], ["O", 0.0038, 0.9915, 0.7368], ["O", 0.3286, 0.9518, 0.0596], ["Hf", 0.2271, 0.7899, 0.5989], ["Hf", 0.6732, 0.8661, 0.6222], ["O", 0.0853, 0.7229, 0.4694], ["Hf", 0.1149, 0.3573, 0.2575], ["Er", 0.6297, 0.2853, 0.9088], ["O", 0.8809, 0.9392, 0.3628], ["O", 0.1087, 0.8626, 0.9524], ["O", 0.1665, 0.4431, 0.6603], ["Hf", 0.3597, 0.057, 0.4515], ["O", 0.5246, 0.175, 0.4382], ["O", 0.3498, 0.1679, 0.8552], ["O", 0.805, 0.2764, 0.5726], ["Er", 0.3114, 0.8003, 0.9007], ["O", 0.1046, 0.5676, 0.2226], ["O", 0.0311, 0.2108, 0.6386], ["Er", 0.5988, 0.3266, 0.5619], ["O", 0.1183, 0.3679, 0.9314], ["O", 0.9284, 0.3007, 0.331], ["Hf", 0.4611, 0.0529, 0.7543], ["O", 0.6158, 0.1716, 0.7378], ["Hf", 0.1052, 0.532, 0.8171], ["O", 0.2085, 0.9573, 0.5002], ["O", 0.3382, 0.705, 0.4656], ["O", 0.6374, 0.7018, 0.7491], ["Hf", 0.9556, 0.8234, 0.8298], ["Hf", 0.8206, 0.919, 0.1816], ["O", 0.6686, 0.3291, 0.3474], ["O", 0.3619, 0.6894, 0.7225], ["Hf", 0.9604, 0.2416, 0.0128], ["O", 0.8689, 0.8118, 0.017], ["O", 0.4235, 0.9501, 0.3167], ["Hf", 0.2007, 0.703, 0.3131], ["O", 0.1194, 0.1296, 0.9255], ["O", 0.1229, 0.855, 0.2229], ["O", 0.8601, 0.5517, 0.4917], ["O", 0.7689, 0.9232, 0.7946], ["O", 0.1279, 0.4202, 0.4333], ["O", 0.5104, 0.922, 0.8876], ["O", 0.2802, 0.2327, 0.3653], ["O", 0.4904, 0.6543, 0.9526], ["Hf", 0.7735, 0.575, 0.672], ["Er", 0.7839, 0.1384, 0.3882], ["O", 0.9346, 0.4638, 0.72], ["O", 0.4316, 0.4005, 0.6745], ["Hf", 0.976, 0.3897, 0.5512], ["Hf", 0.3931, 0.5434, 0.078], ["O", 0.3145, 0.1688, 0.6161], ["O", 0.6353, 0.8502, 0.1284], ["Hf", 0.8878, 0.7502, 0.4383], ["Hf", 0.1647, 0.1047, 0.7459], ["O", 0.8808, 0.7242, 0.2532], ["O", 0.1412, 0.1959, 0.1399], ["Hf", 0.2921, 0.358, 0.5454], ["O", 0.6756, 0.7711, 0.4614], ["O", 0.963, 0.4118, 0.1155], ["O", 0.5541, 0.4505, 0.1732], ["O", 0.6737, 0.4535, 0.8047], ["O", 0.4896, 0.9535, 0.5962], ["Hf", 0.7654, 0.4047, 0.199], ["O", 0.2341, 0.6033, 0.9566], ["O", 0.7614, 0.5751, 0.0954], ["O", 0.3726, 0.661, 0.2234], ["Hf", 0.2825, 0.2612, 0.0015], ["Hf", 0.8446, 0.1197, 0.705], ["Er", 0.6621, 0.7751, 0.9459], ["O", 0.6112, 0.5355, 0.5682], ["O", 0.6838, 0.0609, 0.2244], ["O", 0.8611, 0.7548, 0.643], ["O", 0.1095, 0.7278, 0.7405], ["O", 0.9353, 0.0553, 0.0953]]}, "run_times": ["r²SCAN and HSE06 on the channel's crystal in our DFT code (4 atoms): 11 s on 16 vCPUs (Intel Xeon).", "melt, quench and vibrations of the glass with PET-MAD, 6 runs (87 atoms): 873 to 2,507 s each on 4 vCPUs (AMD EPYC, Intel Xeon).", "r²SCAN relaxation of the glass in our DFT code, 6 runs (87 atoms): 126 to 917 s each on 16 vCPUs (AMD EPYC, Intel Xeon).", "levels of the glass in our DFT code, once with HSE06 and twice with dielectric-dependent PBE0, 6 runs (87 atoms): 383 to 683 s each on 16 vCPUs (Intel Xeon).", "melt and quench of the insulator on the channel with PET-MAD, 10 runs (293 atoms): 620 to 1,708 s each on 16 vCPUs (AMD EPYC, Intel Xeon).", "r²SCAN relaxation of the stack in our DFT code, 10 runs (383 atoms): 606 to 1,293 s each on 16 vCPUs (Intel Xeon)."]}